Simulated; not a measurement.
{"formula": "C7H5AlCl2O2", "space_group": "P-1", "property": "orbital make-up of the electronic states", "method": {"name": "r²SCAN+rVV10, with Löwdin's projections of the states", "program": "our DFT code", "known_error": "In our tests on 61 crystals, our DFT code and VASP agreed within 0.05 eV on a centre and 1 point on a share nine times in ten, but another choice of orbitals often changes a share by 10 to 60% of itself, and typically moves a centre by 0.1 eV, or by 0.3 for an early metal's d and 0.7 for a metal's p."}, "notes": ["Our DFT code projects the states on free atoms' orbitals, made orthogonal by Löwdin's method, and our own script averages over energy, so counts and shares are approximate.", "A shell's centre is the mean energy of the middle 80% of its filled states, over all its element's atoms, and its marks are the means around their 10% and 90% points. Its count includes its share of the bonds, so a formally empty shell has one too.", "What a shell has below the lowest energy that is counted, as in the 2s bands of N, O and F, is left out, so its count can be short.", "Energies are from the valence-band top, and states are counted down to −12 eV. A shell may have gaps between its marks, so its centre is a mean and needn't be a level. Weight in a distant band can pull a mark far out, and the centre too.", "The shares of the highest filled and the lowest empty state are means over any states that are degenerate with them. Those within 0.3 eV can differ, since a flatter band nearby can outweigh that state.", "The rest of the states lies in shells that aren't named, such as most elements' outer s, or in no orbital, as between the atoms.", "The remaining notes are on the crystal's structure and ground state.", "In a crystal of molecules, the gap in r²SCAN+rVV10 was typically 35 to 45% narrower than by G₀W₀ in our tests."], "structure": {"cell": {"a": 7.18, "b": 8.484, "c": 8.622, "alpha": 111.07, "beta": 111.26, "gamma": 96.46}, "sites": [["Al", "2i", 0.048, 0.2712, 0.1293], ["H", "2i", 0.2303, 0.7475, 0.37], ["H", "2i", 0.2057, 0.2843, 0.5374], ["H", "2i", 0.4043, 0.8024, 0.6973], ["H", "2i", 0.3843, 0.3399, 0.8651], ["H", "2i", 0.4831, 0.1019, 0.9449], ["C", "2i", 0.1036, 0.9796, 0.2413], ["C", "2i", 0.2079, 0.0126, 0.4341], ["C", "2i", 0.264, 0.8763, 0.4788], ["C", "2i", 0.2507, 0.18, 0.5732], ["C", "2i", 0.3621, 0.908, 0.6624], ["C", "2i", 0.3501, 0.2109, 0.7564], ["C", "2i", 0.4052, 0.0751, 0.8006], ["O", "2i", 0.0703, 0.8278, 0.1168], ["O", "2i", 0.0447, 0.1006, 0.1992], ["Cl", "2i", 0.1406, 0.5781, 0.7863], ["Cl", "2i", 0.3583, 0.4147, 0.2276]], "relaxed_in": "r²SCAN+rVV10", "starting_structure": "a measured one from the Crystallography Open Database"}, "values": {"filled_shells": {"Al 3p": {"electrons_per_atom": 0.8, "centre_eV": -4.17, "lower_mark_eV": -9.4, "upper_mark_eV": -1.5}, "H 1s": {"electrons_per_atom": 0.7, "centre_eV": -4.93, "lower_mark_eV": -9.0, "upper_mark_eV": -2.3}, "C 2p": {"electrons_per_atom": 2.7, "centre_eV": -4.18, "lower_mark_eV": -8.9, "upper_mark_eV": -0.4}, "O 2p": {"electrons_per_atom": 4.8, "centre_eV": -4.6, "lower_mark_eV": -9.4, "upper_mark_eV": -1.9}, "Cl 3p": {"electrons_per_atom": 5.5, "centre_eV": -1.78, "lower_mark_eV": -3.5, "upper_mark_eV": -1.0}}, "shares_within_0.3_eV_of_the_valence_band_top_percent": {"C 2p": 95, "Cl 3p": 3, "O 2p": 1}, "shares_within_0.3_eV_of_the_conduction_band_bottom_percent": {"C 2p": 76, "O 2p": 17, "Al 3p": 2, "Cl 3p": 1, "the rest": 4}, "shares_of_the_highest_filled_state_percent": {"C 2p": 95, "Cl 3p": 3, "O 2p": 1}, "shares_of_the_lowest_empty_state_percent": {"C 2p": 77, "O 2p": 12, "Al 3p": 6, "Cl 3p": 2, "the rest": 4}}, "ground_state": {"method": "r²SCAN+rVV10", "program": "our DFT code", "energy_above_hull_meV_per_atom": 166, "magnetic_order": "none"}, "run_times": {"this_property": ["Our DFT code, r²SCAN+rVV10 single point with density of states (34 atoms, 4×4×4 k-mesh, 576-point k-mesh for the density of states): 77 s on 16 vCPUs (AMD EPYC)."]}}